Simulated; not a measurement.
{"formula": "UO3", "space_group": "P2_12_12_1", "property": "elastic stiffness", "method": {"name": "r²SCAN, from the stresses under strains of about 1% with the atoms relaxed, at 0 K", "program": "dft", "known_error": "In our tests of r²SCAN on semiconductors and insulators without moments, the bulk modulus was typically 6% from the measured one (167 crystals), and the shear modulus 4%, mostly too high (57)."}, "notes": ["The constants are the independent ones, in Voigt's notation, with x along a and y in the plane of a and b.", "The first three moduli are a polycrystal's, as Hill's means of Reuss's and Voigt's bounds, and they give the sound speeds and the Debye temperature. The hydrostatic bulk modulus is a single crystal's, in the limit of zero pressure. The minimum conductivity is Cahill's estimate of what vibrations alone would carry in the same solid fully disordered, at high temperature, and isn't the crystal's.", "An elastically stable crystal can still have unstable vibrations.", "The values leave out spin–orbit coupling.", "The remaining notes are on the crystal's structure and ground state.", "The measured crystal that matches it was made under high pressure, and may be only metastable at normal pressure.", "A real form can lie above another if it is made at high pressure or temperature. DFT can also misrank two forms, as r²SCAN puts rutile above anatase, and hcp Co above bcc.", "Where empty 5f levels set the gap, that in r²SCAN can be far narrower than a hybrid functional's, and we haven't tested it against measurement.", "With spin–orbit coupling a gap in r²SCAN is usually too narrow, so it needn't be nearer the real one than the gap without."], "caution": "The crystal's structure or ground state is in some doubt; see the notes after the results.", "values": {"bulk_modulus_GPa": 87.7, "shear_modulus_GPa": 49.4, "young_modulus_GPa": 125, "poisson_ratio": 0.26, "elastically_stable": true, "elastic_constants_GPa": {"C11": 163, "C12": 74.4, "C13": 55.8, "C22": 138, "C23": 51.1, "C33": 134, "C44": 34.8, "C55": 47.4, "C66": 97.1}, "density_g_per_cm3": 8.8, "hydrostatic_bulk_modulus_GPa": 86.8, "bulk_modulus_bounds_GPa": [86.8, 88.5], "shear_modulus_bounds_GPa": [46.1, 52.7], "universal_anisotropy_index": 0.74, "bulk_over_shear_modulus": 1.78, "young_moduli_along_x_y_z_GPa": [116, 98.2, 108], "linear_compressibilities_along_x_y_z_per_TPa": [2.65, 4.03, 4.84], "longitudinal_sound_speed_km_per_s": 4.18, "transverse_sound_speed_km_per_s": 2.37, "mean_sound_speed_km_per_s": 2.63, "debye_temperature_K": 329, "minimum_lattice_thermal_conductivity_W_per_m_K": 0.88}, "measured": ["Measured: density 8.85 g/cm³ (η, X-ray)."], "structure": {"cell": {"a": 5.242, "b": 5.485, "c": 7.507}, "sites": [["U", "4a", 0.2168, 0.1205, 0.1836], ["O", "4a", 0.0391, 0.8608, 0.0909], ["O", "4a", 0.0773, 0.6167, 0.7477], ["O", "4a", 0.0857, 0.8688, 0.426]], "relaxed_in": "r²SCAN", "starting_structure": "a measured one from the Crystallography Open Database"}, "ground_state": {"method": "r²SCAN", "program": "dft", "energy_above_hull_meV_per_atom": 22, "magnetic_order": "none"}, "notes_on_the_results": {"notes": ["The remaining notes are on the crystal's structure and ground state.", "The crystal lies 22 meV per atom above another structure of this formula, one from our own calculations in space group I4/mmm."]}, "run_times": {"this_property": ["r²SCAN relaxation in a fixed cell for the elastic constants, 7 runs (16 atoms, 96 k-points): from 16 s (3 steps) to 55 s (6 steps) on 16 vCPUs (Intel Xeon), summing to 4.0 min."]}}